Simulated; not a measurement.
{"formula": "BeCdGe2As4", "space_group": "I-4", "property": "band gap under pressure", "method": {"name": "r²SCAN, from cells of slightly less and more volume with the shape and atoms relaxed, at 0 K", "program": "dft", "known_error": "In our tests of r²SCAN on nine mostly stiff crystals without moments, the gap's dE/d ln V was on average 1.0 eV from the measured one and its dE/dP 7 meV per GPa, though a soft crystal's error per GPa can be many times that."}, "values": {"gap_slope_with_pressure_meV_per_GPa": 21.8, "gap_slope_with_log_volume_eV": -1.48, "least_direct_gap_slope_with_log_volume_eV": -4.44, "hydrostatic_bulk_modulus_GPa": 68.1}, "structure": {"cell": {"a": 5.66, "c": 11.203}, "sites": [["Be", "2a", 0, 0, 0], ["Cd", "2c", 0, 0.5, 0.25], ["Ge", "2b", 0, 0, 0.5], ["Ge", "2d", 0, 0.5, 0.75], ["As", "8g", 0.2254, 0.2497, 0.8849]], "relaxed_in": "r²SCAN", "starting_structure": "a calculated one from the Open Quantum Materials Database"}, "ground_state": {"method": "r²SCAN", "program": "dft", "energy_above_hull_meV_per_atom": 39, "band_gap_eV": 0.64, "magnetic_order": "none"}, "notes_on_the_results": {"notes": ["With 2% less and more volume (steps of 0.02 in ln V), and the shape and atoms relaxed, the pressure changes by +1.42 and −1.30 GPa, which is a bulk modulus of 68.1 GPa. Each 1% of volume changes a by 0.34% and c by 0.32%.", "The r²SCAN gap changes by +30 meV when squeezed and by −29 meV when stretched, so dE/d ln V is −1.48 eV and dE/dP is 21.8 meV per GPa.", "The least direct gap changes by +87 meV when squeezed and by −90 meV when stretched, so its dE/d ln V is −4.44 eV and its dE/dP is 65.2 meV per GPa.", "The remaining notes are on the crystal's structure and ground state.", "At its size, the gap in r²SCAN is typically 20 to 40% too narrow, by our tests, and can be under half the real one."]}, "run_times": {"this_property": ["r²SCAN relaxation in a fixed cell, 5 runs (8 atoms, 200 k-points): from 7 s (2 steps) to 13 s (3 steps) on 16 vCPUs (AMD EPYC), summing to 49 s.", "r²SCAN single point with band energies, 3 runs (8 atoms, 128 k-points, bands at 44 k-points): 13 to 14 s each on 4 vCPUs (AMD EPYC), summing to 41 s.", "Together these used 16 vCPU-minutes."]}}